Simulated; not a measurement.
{"formula": "MgMnV2O6", "space_group": "Cm", "property": "magnetocrystalline anisotropy and orbital moments", "method": {"name": "r²SCAN with spin–orbit coupling, in the projected form, by second variation", "program": "dft", "known_error": "Our tests hardly cover such a crystal, and so don't give its error. r²SCAN has no unique form for spins that can tilt. On 60 random magnets with small cells, in the DFT code but with older PAW data and coarser k-meshes, the spin–orbit part in its multicollinear form, which we trust less, differed from the projected form's by a median of 21%, and had the other sign for 6. In the projected form, second variation came within 10% of self-consistent runs for 56 of the 58 of those that had both."}, "notes": ["These values belong to the calculated collinear order, which may well not be the real one, and another order would have others.", "The anisotropy is for 0 K, and includes the dipolar energy. We haven't tested the orbital moments against measurements.", "The remaining notes are on the crystal's structure and ground state.", "In our tests on oxides, the gap in r²SCAN with a U missed measured ones by 0.5 eV on average, and was about as often too wide as too narrow.", "r²SCAN+U can choose the wrong magnetic order, or give one to a crystal that really has none."], "caution": "Some of these results are doubtful; see the notes after them.", "structure": {"cell": {"a": 10.878, "b": 3.762, "c": 7.448, "beta": 109.48}, "sites": [["Mg", "2a", 0, 0, 0], ["Mn", "2a", 0.3475, 0, 0.6882], ["V", "2a", 0.3521, 0, 0.1777], ["V", "2a", 0.9948, 0, 0.4987], ["O", "2a", 0.155, 0, 0.5675], ["O", "2a", 0.1912, 0, 0.0999], ["O", "2a", 0.4329, 0, 0.4532], ["O", "2a", 0.4302, 0, -0.0127], ["O", "2a", 0.9144, 0, 0.2217], ["O", "2a", 0.9314, 0, 0.7068]], "relaxed_in": "r²SCAN+U (U = 1.7 eV on Mn and 1 eV on V)", "starting_structure": "a calculated one from the Materials Project"}, "values": {"anisotropy_constant_MJ_per_m3": 0.11, "anisotropy_energy_meV_per_magnetic_atom": 0.033, "easy_axis": "[−0.04 0.23 1]", "hard_axis": "[0.30 1 0.11]", "direction_is_clear_of_the_known_error": false, "orbital_moments_μB": {"spins along [−0.04 0.23 1]": {"V1": -0.008, "V2": -0.009}, "spins along [−0.46 1 −0.31]": {"V1": -0.016, "V2": -0.015}}}, "ground_state": {"method": "r²SCAN+U", "program": "dft", "energy_above_hull_meV_per_atom": 36, "magnetic_order": "antiferromagnetic"}, "notes_on_the_results": {"notes": ["In the calculated order, spins are opposed in half of the V1–V2 pairs at 3.03 Å and in half of the Mn–V2 pairs at 3.10 Å. An element's sites are numbered as they come in the structure. The real crystal's pattern can be another.", "These values may be far off, even in sign, since it is an insulator whose V has 1 of one spin's d orbitals, and none of the other's, over 80% full.", "Spin–orbit coupling is added to the collinear state by second variation. In r²SCAN the spin moments within atomic spheres are Mn ±3.91, V1 ±0.72, V2 ±0.76, O1 ±0.08, O2 ±0.06, O4 ±0.04 μB. This calculation leaves out the U, so its moments and gap differ from the ground state's. The magnetic atoms are taken to be those of Mn, V1 and V2. Without spin–orbit coupling, and on a rough k-mesh, the gap is about 1.7 eV.", "The easiest direction comes out as [−0.04 0.23 1]. Spins along [−0.46 1 −0.31] cost 0.0332 meV per magnetic atom more, and along [0.30 1 0.11], the hardest, 0.0516. The barrier between the first two is K = 0.111 MJ/m³. K is less than semilocal functionals usually miss by in an insulator, so which direction is easier isn't settled. The order has less symmetry than the crystal, and this is for the domain whose spins are reversed by the shortest step along [110] and kept by that along [1 −1 0].", "In meV per magnetic atom, the energy along [−0.46 1 −0.31] less that along [−0.04 0.23 1] is made of +0.0236 from spin–orbit coupling in second variation and +0.0096 from the dipolar fields between the atoms (without a sample's shape). Half the change in each element's spin–orbit energy is Mg +0.0000, Mn +0.0251, V −0.0020, O +0.0005. That splits what two elements cause together equally between them, and would add up to the first part if second order were exact.", "Orbital moments are means over a site's atoms, projected on orthogonalised (Löwdin) atomic orbitals, in second variation, and positive where parallel to the atom's spin.", "The dipolar part is summed over the spin density of the run without spin–orbit coupling. It leaves out each atom's field on itself, taking an atom to be all the points that lie nearest to it. With touching spheres as the atoms, it would be +0.0145 meV per magnetic atom, in place of +0.0096.", "In its projected form, r²SCAN sees the spin density only along the direction that is being tested, so a tilt of the spins away from that direction has no exchange field.", "The finest k-mesh has 288 points, with a smearing of 0.05 eV. The directions are compared by their free energies at that smearing. The PAW data and the cutoff, of 594 eV, are the defaults of the DFT code.", "The remaining notes are on the crystal's structure and ground state.", "The crystal's relaxation moved far from the starting structure."]}, "run_times": {"this_property": ["r²SCAN single point (20 atoms, 36 k-points, spin-polarised): 71 s on 4 vCPUs (Intel Xeon).", "NumPy and SciPy, dipolar sum over the spin density: 15 s on 4 vCPUs (Intel Xeon).", "r²SCAN single point with force-theorem magnetic anisotropy, continued from the converged state (20 atoms, 36 k-points, 288-point k-mesh for the non-self-consistent bands, spin-polarised): 22 min on 4 vCPUs (Intel Xeon).", "Together these used 93 vCPU-minutes."]}}